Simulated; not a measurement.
{"material": "amorphous As₄₆Te₅₄", "nominal_atomic_percent": {"As": 46.0, "Te": 54.0}, "how_its_cells_were_made": "A learned potential (a NEP) cooled 6 melts of about 100 atoms (starting temperature 1200 K) at 0.7 K/ps, under 0.3 GPa, and another, PET-MAD, annealed them. VASP, in r²SCAN+rVV10 without spin, then relaxed each glass's atoms and volume at 0 K. The melts were cooled under a load, which was chosen to bring six trial glasses near their measured densities. So fast a quench leaves more disorder than a real glass has, and the composition may really crystallise or unmix.", "cell": "Number 4 of 6. One cell's values scatter about the glass's.", "atoms_in_the_cell": {"As": 46, "Te": 54}, "structure": {"method": "A learned potential's quench, last relaxed in r²SCAN+rVV10 by our DFT code.", "cubic_cell_side_angstrom": 14.8, "positions_angstrom": {"As": [[9.07, 4.6, 1.35], [0.61, 11.79, 7.13], [7.44, 2.15, 1.04], [6.82, 10.18, 0.9], [6.1, 12.73, 9.6], [12.76, 4.35, 3.39], [14.09, 10.28, 1.96], [14.06, 12.7, 1.49], [2.88, 2.08, 7.01], [9.6, 10.76, 5.32], [2.76, 5.53, 4.77], [0.51, 9.78, 5.65], [0.95, 5.56, 7.74], [12.5, 6.66, 6.24], [2.11, 3.45, 3.5], [6.56, 9.9, 3.78], [8.49, 7.19, 12.41], [0.24, 4.74, 2.33], [5.9, 14.58, 12.95], [4.23, 5.89, 12.73], [5.29, 10.47, 5.84], [4.96, 1.86, 12.0], [5.79, 7.83, 12.99], [11.71, 7.68, 10.48], [6.17, 7.78, 0.62], [7.61, 1.79, 3.53], [8.72, 10.99, 7.66], [8.78, 14.59, 10.62], [12.93, 14.68, 8.32], [12.99, 10.12, 4.78], [2.73, 4.93, 9.36], [1.0, 2.99, 5.65], [8.35, 0.21, 13.04], [13.72, 11.15, 8.83], [2.92, 9.44, 2.22], [12.72, 14.6, 10.82], [6.9, 9.33, 7.39], [4.06, 4.28, 7.39], [2.65, 7.51, 11.77], [9.98, 14.62, 1.57], [14.1, 3.74, 8.19], [11.81, 12.51, 7.94], [10.64, 5.54, 9.7], [1.07, 9.64, 0.39], [12.43, 12.59, 14.46], [7.12, 12.79, 7.32]], "Te": [[0.84, 1.66, 13.43], [12.32, 9.13, 0.34], [2.7, 0.41, 11.77], [10.82, 12.83, 11.09], [14.26, 7.54, 11.22], [1.15, 2.02, 9.04], [5.9, 10.07, 9.73], [9.35, 9.67, 12.87], [8.65, 14.8, 6.54], [3.67, 2.84, 0.25], [8.48, 7.08, 9.76], [14.54, 7.38, 14.76], [14.68, 0.59, 5.35], [11.85, 0.4, 14.62], [11.72, 4.27, 0.98], [5.49, 0.33, 0.7], [7.12, 11.19, 13.24], [5.87, 1.2, 9.59], [3.93, 7.28, 9.48], [10.82, 1.35, 7.7], [4.07, 14.48, 4.23], [13.18, 3.74, 10.65], [9.81, 2.21, 10.44], [6.3, 3.72, 8.65], [4.52, 11.4, 1.37], [10.41, 5.33, 7.04], [2.61, 10.7, 8.52], [11.07, 0.99, 3.65], [13.73, 1.14, 2.81], [5.9, 4.31, 1.03], [3.97, 8.21, 5.97], [5.18, 6.42, 4.14], [5.19, 2.23, 4.47], [7.84, 12.22, 3.84], [0.51, 11.1, 12.8], [0.02, 12.96, 10.52], [8.61, 4.19, 3.93], [2.19, 0.16, 2.26], [0.9, 6.97, 3.54], [1.42, 13.03, 0.01], [1.83, 11.23, 3.83], [11.1, 6.61, 12.77], [3.7, 13.28, 8.65], [8.54, 8.42, 4.69], [0.14, 7.87, 8.55], [2.84, 5.66, 0.16], [3.79, 9.59, 12.91], [10.48, 11.98, 1.38], [8.81, 7.25, 0.9], [8.33, 2.83, 12.88], [0.46, 4.22, 12.44], [11.84, 6.82, 3.71], [12.48, 12.66, 5.31], [11.73, 9.11, 6.91]]}}, "density": {"method": "The volume that VASP's r²SCAN+rVV10 gave after the learned potential's quench.", "known_error": "It was about 4% under the measured density in 32 chalcogenide glasses and films.", "g_per_cm3": 5.3}, "thermal_conductivity": {"method": "Calculated by the harmonic theory of Allen and Feldman, in r²SCAN+rVV10 without spin, by our plane-wave PAW DFT code. That relaxed the cell's atoms again at its volume, to 0.003 eV/Å, and found its force constants by perturbation theory, at 300 eV and Γ. They were interpolated to 4×4×4 wavevectors, with the long-ranged forces of the Born charges. A mode's diffusivity sums its couplings to the others by the heat flux, and we gave that sum's delta function a Gaussian's standard deviation of 0.31 meV, which is four spacings of the lower half of the modes. The modes have Bose–Einstein statistics, and the structure is frozen at every temperature. Anharmonicity, the long free paths of sound waves, any electrons' heat and a film's interfaces are left out.", "known_error": "It usually reads low, and it failed its check on changes. For about 35 chalcogenide glasses and films at room temperature, it gave a median of about 0.75 of the measured value, and 0.6 to 1.15 for eight in ten. Most bulk selenides read about 0.7, as did Ge₂Sb₂Te₅, the best-measured film, while one laboratory's films and two Te-rich glasses mostly read high. It followed the changes among bulk Ge–Ga–Se glasses, but among like tellurides it did worse than assuming none. Other temperatures are unchecked, and many such glasses soften or crystallise below 600 K.", "cautions": ["Some of these results are doubtful; see the notes after them."], "at_300_k_w_per_m_k": 0.127, "along_x_y_and_z_at_300_k_w_per_m_k": [0.136, 0.112, 0.133], "by_temperature_w_per_m_k": {"100 K": 0.119, "150 K": 0.124, "200 K": 0.125, "250 K": 0.126, "300 K": 0.127, "400 K": 0.128, "500 K": 0.128, "600 K": 0.128}, "notes_on_the_results": {"cautions": ["In this cell, some interpolated modes away from Γ are imaginary, and are left out."]}}, "dielectric_response": {"method": "Perturbation theory in r²SCAN+rVV10 by our DFT code, on one shifted k-point, with the ions' part from the harmonic modes at Γ. One soft mode can dominate that part in a cell.", "known_error": "These weren't checked against measurements, and defect levels in a quenched cell's gap can inflate them. In 99 chalcogenide cells the electronic constant was a median 6% above that of a method in VASP, and the static one 9%. In this cell, the program warned that the k-points may be too few for this response.", "electronic_dielectric_constant": 17.0, "static_dielectric_constant": 26.2, "mean_born_charges_e": {"As": 0.8, "Te": -0.68}}, "run_times": ["r²SCAN+rVV10 relaxation, perturbation theory with a field and Allen–Feldman sums in our DFT code (100 atoms): 2,702 s on 16 vCPUs (AMD EPYC)."]}